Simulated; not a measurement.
{"formula": "EuNbO3", "space_group": "Imma", "property": "band gap", "method": {"name": "HSE06, without phonons or spin–orbit coupling", "program": "dft", "known_error": "In our tests HSE06 left no gap in two magnets that are measured to have one of about 1 eV or more."}, "notes": ["The calculation keeps the crystal's symmetry, so it could miss a gap that needs orbitals or charges to order, or atoms to pair.", "The remaining notes are on the crystal's structure and ground state.", "r²SCAN puts Eu's filled 4f levels too high, which narrows the gap of a compound of divalent Eu or closes it, and its volume can be 5% too small.", "Without a U, r²SCAN can turn an insulating oxide or halide with moments into a metal.", "r²SCAN can choose the wrong magnetic order in a metal."], "caution": "The crystal's structure or ground state is in some doubt; see the notes after the results.", "values": {"band_gap_eV": 0.0}, "structure": {"cell": {"a": 5.668, "b": 7.99, "c": 5.722}, "sites": [["Eu", "4e", 0, 0.25, 0.4931], ["Nb", "4a", 0, 0, 0], ["O", "4e", 0, 0.25, 0.9363], ["O", "8g", 0.25, 0.0339, 0.25]], "relaxed_in": "r²SCAN", "starting_structure": "a measured one from the Crystallography Open Database"}, "ground_state": {"method": "r²SCAN", "program": "dft", "energy_above_hull_meV_per_atom": 22, "band_gap_eV": 0.0, "magnetic_order": "ferromagnetic", "kind_of_order_is_decided_in_this_method": false}, "notes_on_the_results": {"notes": ["Neither spin has a gap at the Fermi level in HSE06.", "The remaining notes are on the crystal's structure and ground state.", "The magnetic order is undecided, since the lowest states are too close to rank with confidence."]}, "run_times": {"this_property": ["HSE06 single point with band energies, 2 runs (10 atoms, 5×5×5 k-mesh, bands at 9 k-points, spin-polarised): 3.8 to 14 min each on 16 vCPUs (AMD EPYC).", "PBEsol+U single point (10 atoms, 3×3×3 k-mesh, spin-polarised): 6 s on 4 vCPUs (AMD EPYC).", "PBEsol+U search for the lowest filling of the orbitals (10 atoms, 3×3×3 k-mesh, spin-polarised, light settings): 1.9 min on 4 vCPUs (AMD EPYC).", "PBEsol+U single point (10 atoms, 3×3×3 k-mesh, spin-polarised): 7 s on 4 vCPUs (AMD EPYC).", "Together these used 5.0 vCPU-hours."]}}